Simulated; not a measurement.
{"formula": "Ca2SiS4", "space_group": "Ama2", "property": "Bader charges", "method": {"name": "r²SCAN, with Bader's analysis of the density", "program": "our DFT code", "known_error": "In our tests on over 100 crystals, our DFT code's and VASP's mean charges of an element differed by 0.01 e in the median, and by about 0.3 e at most, in perchlorates, where our DFT code's match a calculation with all the electrons."}, "notes": ["A Bader charge is not an oxidation state: in a salt it's usually smaller, and in an alloy it also counts how the atoms share the space.", "Our own script averages the atoms' charges, and gives any maximum of the density on a bond between two like atoms of a non-metal or metalloid to those atoms.", "The remaining notes are on the crystal's structure and ground state.", "The gap in r²SCAN is typically 20 to 30% too narrow, by our tests."], "caution": "The crystal's structure or ground state is in some doubt; see the notes after the results.", "structure": {"cell": {"a": 9.447, "b": 9.845, "c": 6.836}, "sites": [["Ca", "4a", 0, 0, 0], ["Ca", "4b", 0.25, 0.1885, 0.4451], ["Si", "4b", 0.25, 0.2695, 0.9593], ["S", "4b", 0.25, 0.0787, 0.8093], ["S", "4b", 0.25, 0.4268, 0.7433], ["S", "8c", 0.0671, 0.2739, 0.1395]], "relaxed_in": "r²SCAN", "starting_structure": "a calculated one from the Open Quantum Materials Database"}, "values": {"mean_charges_e": {"Ca": 1.55, "Si": 2.7, "S": -1.45}, "mean_basin_volumes_Å3": {"Ca": 14.1, "Si": 5.5, "S": 31.3}}, "ground_state": {"method": "r²SCAN", "program": "our DFT code", "energy_above_hull_meV_per_atom": 38, "magnetic_order": "none"}, "notes_on_the_results": {"notes": ["The remaining notes are on the crystal's structure and ground state.", "The crystal lies 38 meV per atom above another structure of this formula, one from the Materials Project in space group Pnma."]}, "run_times": {"this_property": ["Our DFT code, r²SCAN single point with Bader charges (14 atoms, 144 k-points): 42 s on 4 vCPUs (AMD EPYC)."]}}